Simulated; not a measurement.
{"series": "CH₃OH splitting across the bonds of phosphosilicate glass with one P to eight Si", "what_changes": "the bond", "about": "These values are gathered from the members' own records, and the series may have further members that aren't given here. A pair of members is compared in the methods that have both. The methods disagree on it if two put it in opposite orders, each by more than any stated margin, and it's otherwise too close to tell if one is within that margin. Signs are counted likewise. A percentage is null where the mean size is within the margin. Agreement between methods doesn't show that they're right.", "quantities": [{"quantity": "the lowest top over the free gas, in eV", "methods_and_checks": ["Plane-wave PAW DFT in VASP 6.6.1, at Γ, in periodic amorphous cells with no surface, which a learned potential quenched or annealed and DFT relaxed. The learned potential PET-MAD searched the bonds, and r²SCAN+rVV10 repeated a few. The other methods are single points at its structures. A molecule H–Y splits across a bond M–X, to give M–Y and X–H. It reacts, with no second one to help it, and energies have no zero-point term. A top is a path's highest saddle, and its barrier counts from the lowest minimum found before it, inside the film. A lowest value is among the few bonds that DFT repeated, and a typical one is a mean over about three near the potential's median. Energies over the free gas include the strain of making room in a cell of fixed volume, which a surface would spare, and which can outweigh the bonds' own energies in a dense film or for a large molecule. At a metal, Y usually ends among several cations, of which M is only one and needn't be the nearest, so a film's different bonds can give much the same products. In a silicate X may have no second Si, so that the reaction there cuts no bridge between two Si. These reactions missed our thin check against measurements: the lowest energies of reaction were about 1.1 eV (530%) too low, the measured ones lay between our lowest and typical ones, and one of three orders was wrong. In small molecules all four functionals put such tops about 0.2 eV (15%) under CCSD(T)'s, so their agreement doesn't bound the error. A typical value is also unsure by about 0.2 eV (11 to 27%), from the choice of bonds. In films with a metal, a harder search moved values by up to 0.4 eV (about half their size), and a large molecule's typical ones by far more."], "agreement": {"margin": 0.1, "all methods": {"on_each_pair's_order": {"agree": 1, "disagree": 0}}, "r²SCAN against r²SCAN+rVV10": {"on_each_pair's_order": {"agree": 1, "disagree": 0}, "mean_difference": 0.395, "mean_absolute_difference_as_percent_of_the_mean_size": 100.0}, "rev-vdW-DF2 against r²SCAN+rVV10": {"on_each_pair's_order": {"agree": 1, "disagree": 0}, "mean_difference": 0.065, "mean_absolute_difference_as_percent_of_the_mean_size": 16.5}, "PBE0-D3(BJ) against r²SCAN+rVV10": {"on_each_pair's_order": {"agree": 1, "disagree": 0}, "mean_difference": 0.14, "mean_absolute_difference_as_percent_of_the_mean_size": 35.4}}}, {"quantity": "the barrier at the bond with the lowest top, in eV", "methods_and_checks": ["Plane-wave PAW DFT in VASP 6.6.1, at Γ, in periodic amorphous cells with no surface, which a learned potential quenched or annealed and DFT relaxed. The learned potential PET-MAD searched the bonds, and r²SCAN+rVV10 repeated a few. The other methods are single points at its structures. A molecule H–Y splits across a bond M–X, to give M–Y and X–H. It reacts, with no second one to help it, and energies have no zero-point term. A top is a path's highest saddle, and its barrier counts from the lowest minimum found before it, inside the film. A lowest value is among the few bonds that DFT repeated, and a typical one is a mean over about three near the potential's median. Energies over the free gas include the strain of making room in a cell of fixed volume, which a surface would spare, and which can outweigh the bonds' own energies in a dense film or for a large molecule. At a metal, Y usually ends among several cations, of which M is only one and needn't be the nearest, so a film's different bonds can give much the same products. In a silicate X may have no second Si, so that the reaction there cuts no bridge between two Si. These reactions missed our thin check against measurements: the lowest energies of reaction were about 1.1 eV (530%) too low, the measured ones lay between our lowest and typical ones, and one of three orders was wrong. In small molecules all four functionals put such tops about 0.2 eV (15%) under CCSD(T)'s, so their agreement doesn't bound the error. A typical value is also unsure by about 0.2 eV (11 to 27%), from the choice of bonds. In films with a metal, a harder search moved values by up to 0.4 eV (about half their size), and a large molecule's typical ones by far more."], "agreement": {"margin": 0.1, "all methods": {"on_each_pair's_order": {"agree": 1, "disagree": 0}}, "r²SCAN against r²SCAN+rVV10": {"on_each_pair's_order": {"agree": 1, "disagree": 0}, "mean_difference": 0.015, "mean_absolute_difference_as_percent_of_the_mean_size": 1.6}, "rev-vdW-DF2 against r²SCAN+rVV10": {"on_each_pair's_order": {"agree": 1, "disagree": 0}, "mean_difference": -0.065, "mean_absolute_difference_as_percent_of_the_mean_size": 6.8}, "PBE0-D3(BJ) against r²SCAN+rVV10": {"on_each_pair's_order": {"agree": 1, "disagree": 0}, "mean_difference": 0.035, "mean_absolute_difference_as_percent_of_the_mean_size": 3.6}}}, {"quantity": "the lowest energy of reaction, in eV", "methods_and_checks": ["Plane-wave PAW DFT in VASP 6.6.1, at Γ, in periodic amorphous cells with no surface, which a learned potential quenched or annealed and DFT relaxed. The learned potential PET-MAD searched the bonds, and r²SCAN+rVV10 repeated a few. The other methods are single points at its structures. A molecule H–Y splits across a bond M–X, to give M–Y and X–H. It reacts, with no second one to help it, and energies have no zero-point term. A top is a path's highest saddle, and its barrier counts from the lowest minimum found before it, inside the film. A lowest value is among the few bonds that DFT repeated, and a typical one is a mean over about three near the potential's median. Energies over the free gas include the strain of making room in a cell of fixed volume, which a surface would spare, and which can outweigh the bonds' own energies in a dense film or for a large molecule. At a metal, Y usually ends among several cations, of which M is only one and needn't be the nearest, so a film's different bonds can give much the same products. In a silicate X may have no second Si, so that the reaction there cuts no bridge between two Si. These reactions missed our thin check against measurements: the lowest energies of reaction were about 1.1 eV (530%) too low, the measured ones lay between our lowest and typical ones, and one of three orders was wrong. In small molecules all four functionals put such tops about 0.2 eV (15%) under CCSD(T)'s, so their agreement doesn't bound the error. A typical value is also unsure by about 0.2 eV (11 to 27%), from the choice of bonds. In films with a metal, a harder search moved values by up to 0.4 eV (about half their size), and a large molecule's typical ones by far more."], "agreement": {"margin": 0.1, "all methods": {"on_each_pair's_order": {"agree": 1, "disagree": 0}}, "r²SCAN against r²SCAN+rVV10": {"on_each_pair's_order": {"agree": 1, "disagree": 0}, "mean_difference": 0.385, "mean_absolute_difference_as_percent_of_the_mean_size": 48.1}, "rev-vdW-DF2 against r²SCAN+rVV10": {"on_each_pair's_order": {"agree": 1, "disagree": 0}, "mean_difference": 0.15, "mean_absolute_difference_as_percent_of_the_mean_size": 18.8}, "PBE0-D3(BJ) against r²SCAN+rVV10": {"on_each_pair's_order": {"agree": 1, "disagree": 0}, "mean_difference": 0.085, "mean_absolute_difference_as_percent_of_the_mean_size": 10.6}}}, {"quantity": "a typical top over the free gas, in eV", "methods_and_checks": ["Plane-wave PAW DFT in VASP 6.6.1, at Γ, in periodic amorphous cells with no surface, which a learned potential quenched or annealed and DFT relaxed. The learned potential PET-MAD searched the bonds, and r²SCAN+rVV10 repeated a few. The other methods are single points at its structures. A molecule H–Y splits across a bond M–X, to give M–Y and X–H. It reacts, with no second one to help it, and energies have no zero-point term. A top is a path's highest saddle, and its barrier counts from the lowest minimum found before it, inside the film. A lowest value is among the few bonds that DFT repeated, and a typical one is a mean over about three near the potential's median. Energies over the free gas include the strain of making room in a cell of fixed volume, which a surface would spare, and which can outweigh the bonds' own energies in a dense film or for a large molecule. At a metal, Y usually ends among several cations, of which M is only one and needn't be the nearest, so a film's different bonds can give much the same products. In a silicate X may have no second Si, so that the reaction there cuts no bridge between two Si. These reactions missed our thin check against measurements: the lowest energies of reaction were about 1.1 eV (530%) too low, the measured ones lay between our lowest and typical ones, and one of three orders was wrong. In small molecules all four functionals put such tops about 0.2 eV (15%) under CCSD(T)'s, so their agreement doesn't bound the error. A typical value is also unsure by about 0.2 eV (11 to 27%), from the choice of bonds. In films with a metal, a harder search moved values by up to 0.4 eV (about half their size), and a large molecule's typical ones by far more."], "agreement": {"margin": 0.1, "all methods": {"on_each_pair's_order": {"agree": 1, "disagree": 0}}, "r²SCAN against r²SCAN+rVV10": {"on_each_pair's_order": {"agree": 1, "disagree": 0}, "mean_difference": 0.415, "mean_absolute_difference_as_percent_of_the_mean_size": 28.3}, "rev-vdW-DF2 against r²SCAN+rVV10": {"on_each_pair's_order": {"agree": 1, "disagree": 0}, "mean_difference": 0.055, "mean_absolute_difference_as_percent_of_the_mean_size": 3.8}, "PBE0-D3(BJ) against r²SCAN+rVV10": {"on_each_pair's_order": {"agree": 1, "disagree": 0}, "mean_difference": 0.155, "mean_absolute_difference_as_percent_of_the_mean_size": 10.6}}}, {"quantity": "a typical barrier, in eV"}, {"quantity": "a typical energy of reaction, in eV", "methods_and_checks": ["Plane-wave PAW DFT in VASP 6.6.1, at Γ, in periodic amorphous cells with no surface, which a learned potential quenched or annealed and DFT relaxed. The learned potential PET-MAD searched the bonds, and r²SCAN+rVV10 repeated a few. The other methods are single points at its structures. A molecule H–Y splits across a bond M–X, to give M–Y and X–H. It reacts, with no second one to help it, and energies have no zero-point term. A top is a path's highest saddle, and its barrier counts from the lowest minimum found before it, inside the film. A lowest value is among the few bonds that DFT repeated, and a typical one is a mean over about three near the potential's median. Energies over the free gas include the strain of making room in a cell of fixed volume, which a surface would spare, and which can outweigh the bonds' own energies in a dense film or for a large molecule. At a metal, Y usually ends among several cations, of which M is only one and needn't be the nearest, so a film's different bonds can give much the same products. In a silicate X may have no second Si, so that the reaction there cuts no bridge between two Si. These reactions missed our thin check against measurements: the lowest energies of reaction were about 1.1 eV (530%) too low, the measured ones lay between our lowest and typical ones, and one of three orders was wrong. In small molecules all four functionals put such tops about 0.2 eV (15%) under CCSD(T)'s, so their agreement doesn't bound the error. A typical value is also unsure by about 0.2 eV (11 to 27%), from the choice of bonds. In films with a metal, a harder search moved values by up to 0.4 eV (about half their size), and a large molecule's typical ones by far more."], "agreement": {"margin": 0.1, "all methods": {"on_each_pair's_order": {"agree": 1, "disagree": 0}}, "r²SCAN against r²SCAN+rVV10": {"on_each_pair's_order": {"agree": 1, "disagree": 0}, "mean_difference": 0.415, "mean_absolute_difference_as_percent_of_the_mean_size": 129.7}, "rev-vdW-DF2 against r²SCAN+rVV10": {"on_each_pair's_order": {"agree": 1, "disagree": 0}, "mean_difference": 0.12, "mean_absolute_difference_as_percent_of_the_mean_size": 37.5}, "PBE0-D3(BJ) against r²SCAN+rVV10": {"on_each_pair's_order": {"agree": 1, "disagree": 0}, "mean_difference": 0.15, "mean_absolute_difference_as_percent_of_the_mean_size": 46.9}}}]}